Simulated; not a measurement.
{"formula": "Ag5SF4", "space_group": "I4/m", "property": "Bader charges", "method": {"name": "r²SCAN, with Bader's analysis of the density", "program": "our DFT code", "known_error": "In our tests on over 100 crystals, our DFT code's and VASP's mean charges of an element differed by 0.01 e in the median, and by about 0.3 e at most, in perchlorates, where our DFT code's match a calculation with all the electrons."}, "notes": ["Sites are numbered by element in the order of the structure's list, and are given only where an element's atoms differ by 0.05 e or more.", "A Bader charge is not an oxidation state: in a salt it's usually smaller, and in an alloy it also counts how the atoms share the space.", "Our own script averages the atoms' charges, and gives any maximum of the density on a bond between two like atoms of a non-metal or metalloid to those atoms.", "Electrons between the atoms, as in an electride, count as an atom's unless the density has a maximum there."], "values": {"mean_charges_e": {"Ag": 0.73, "S": -0.6, "F": -0.76}, "charges_of_unlike_sites_e": {"Ag1": 0.64, "Ag2": 0.75}, "mean_basin_volumes_Å3": {"Ag": 17.2, "S": 18.3, "F": 11.8}}, "structure": {"cell": {"a": 7.858, "c": 4.92}, "sites": [["Ag", "2a", 0, 0, 0], ["Ag", "8h", 0.2072, 0.3869, 0], ["S", "2b", 0, 0, 0.5], ["F", "8h", 0.073, 0.6804, 0]], "relaxed_in": "r²SCAN", "starting_structure": "a calculated one from the Alexandria database"}, "ground_state": {"method": "r²SCAN", "program": "our DFT code", "energy_above_hull_meV_per_atom": 4, "magnetic_order": "none"}, "run_times": {"this_property": ["Our DFT code, r²SCAN single point with Bader charges (10 atoms, 640 k-points): 31 s on 4 vCPUs (AMD EPYC)."]}}